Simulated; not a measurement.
{"formula": "CsKSiSe2S", "space_group": "C2/m", "property": "spin–orbit splittings at the band edges", "method": {"name": "r²SCAN with spin–orbit coupling", "program": "dft", "known_error": "In our tests on 11 semiconductors with no atom heavier than tellurium, r²SCAN's split-off energies were typically 5% under the measured ones (in Carrier and Wei, arXiv:cond-mat/0403409), while its gaps are usually too narrow, and its spin splittings have had only one test against measurement (Sakano et al., arXiv:1205.3005)."}, "notes": ["The bands, and so the gap, were made self-consistent with spin–orbit coupling, with no atom moved.", "The crystal has an inversion, which with time reversal keeps every level twofold, so no band's spins are split.", "Coordinates of k are in the reciprocal axes of the conventional cell.", "The remaining notes are on the crystal's structure and ground state.", "The gap in r²SCAN+rVV10 is typically 20 to 30% too narrow, by our tests."], "structure": {"cell": {"a": 13.846, "b": 7.025, "c": 10.1, "beta": 128.46}, "sites": [["Cs", "4i", 0.209, 0, 0.8227], ["K", "4i", 0.4182, 0, 0.642], ["Si", "4i", 0.1167, 0, 0.1797], ["Se", "4i", 0.1152, 0, 0.3975], ["Se", "4i", 0.3029, 0, 0.2469], ["S", "4g", 0, 0.2305, 0]], "relaxed_in": "r²SCAN+rVV10", "starting_structure": "a calculated one from the Open Quantum Materials Database"}, "values": {"r²SCAN_gap_without_the_coupling_eV": 2.85, "r²SCAN_gap_with_the_coupling_eV": 2.84, "valence_top_at": "Γ", "conduction_bottom_at": "zone-boundary point k = (1, 0, −0.5)", "valence_spin_splitting_meV": 0, "valence_spin_splitting_coefficient_α_eV_Å": 0, "conduction_spin_splitting_meV": 0, "conduction_spin_splitting_coefficient_α_eV_Å": 0}, "ground_state": {"method": "r²SCAN+rVV10", "program": "dft", "energy_above_hull_meV_per_atom": 5, "magnetic_order": "none"}, "notes_on_the_results": {"notes": ["Without the coupling, neither edge is a threefold level that lies clear of the other bands, so no split-off energy is given."]}, "run_times": {"this_property": ["r²SCAN single point, 2 runs (12 atoms): 15 s (36 k-points) and 29 s (108 k-points) on 4 vCPUs (Intel Xeon).", "r²SCAN single point with band energies (12 atoms, 36 k-points, bands at 62 k-points): 16 s on 16 vCPUs (Intel Xeon).", "r²SCAN single point with band energies (12 atoms, 36 k-points, bands at 21 k-points): 24 s on 4 vCPUs (Intel Xeon).", "r²SCAN+SOC single point with band energies (12 atoms, 36 k-points, with a search for the band edges over many further k-points): 22 s on 16 vCPUs (Intel Xeon).", "Together these used 15 vCPU-minutes."]}}